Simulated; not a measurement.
{"material": "amorphous Ta₆₃Hf₃₇ oxide", "family": "amorphous high-κ oxides", "design": {"base": "Hf", "second": "Ta", "second_percent": 63, "third": null, "third_percent": 0, "fourth": null, "fourth_percent": 0, "nitrogen": 0}, "nominal_atomic_percent": {"Hf": 11.16, "O": 69.83, "Ta": 19.0}, "method": "One cell of this glass, which learned potentials quenched from the melt and DFT then relaxed. One cell's values scatter about the glass's. Springs kept the hot anions from pairing. So fast a quench leaves more disorder than a real glass has, and the composition may really crystallise or unmix. VASP then calculated the cells in r²SCAN+rVV10 at one k-point, without spin. A cell counts as relaxed if no force is over 0.15 eV/Å. A learned potential proposes how the ions follow a strain or a field, and directions in which it slides are pinned. That can leave one cell's modulus a fifth too high. The moduli are Voigt's averages, an upper bound. Neighbours are counted within 1.32 times the cation's usual distance to its three nearest anions, and their means are over the cations. The mean bond length averages each kind of bond's median. The formation energy is from the elements' crystals and molecules, whose runs had their own cutoff and k-meshes, with no correction. The electrons' responses are plain r²SCAN's. The spectrum is of independent electrons on a finer mesh, with the empty bands raised by HSE06's shift. Tauc's line is fitted where α is 30,000 to 200,000 per cm, and no gap is given where it ends well below the cells' lowest transitions. The index is at 633 nm, from ε∞ in a finite field, with that spectrum's dispersion.", "check_against_measurements": {"summary": "Against measurements on dense films and bulk glasses of oxides and oxynitrides, this method's mean error, and its root-mean-square error in a change, were: density 1% low and 5% (45 cases); Young's modulus 18% low and 21% (29 cases); index 1% high and 3% (34 cases); dielectric constant κ 3% low and 37% (76 cases); Tauc gap 13% low and 23% (31 cases, and 1 with no value). Over amorphous materials of all sorts, they were 1% high and 2% for 50 bond lengths, and 1% high and 13% for 53 coordination numbers. No formation energy or thermal conductivity was compared.", "properties": {"density": {"bar": "met", "least_change_taken_as_resolved": "12%"}, "Young's modulus": {"bar": "missed, with an error in a change of 21% (23% among films), against a bar of 11% and 64% for predicting no change", "least_change_taken_as_resolved": "26%"}, "refractive index": {"bar": "missed, with an error in a change of 4.1% among films, against a bar of 3.5% and 19% for predicting no change", "least_change_taken_as_resolved": "7%"}, "dielectric constant κ": {"bar": "missed, with an error in a change of 37% (45% among films), against a bar of 15% and 90% for predicting no change", "least_change_taken_as_resolved": "57%"}, "Tauc gap": {"bar": "missed, with an error in a change of 23%, against a bar of 9% and 39% for predicting no change", "least_change_taken_as_resolved": "26%"}, "mean bond length": {"bar": "missed, with an error in a change of 2.7% among films, against a bar of 2% and 22% for predicting no change", "least_change_taken_as_resolved": "4%"}, "mean coordination number": {"bar": "missed, with an error in a change of 13% (15% among films), against a bar of 10% and 69% for predicting no change", "least_change_taken_as_resolved": "17%"}}}, "atoms_in_the_cell": {"Hf": 11, "O": 67, "Ta": 18}, "density_g_per_cm3": 8.266, "youngs_modulus_gpa": 96.741, "mean_coordination": 5.966, "mean_bond_length_angstrom": 2.026, "formation_energy_ev_per_atom": -3.253, "bulk_modulus_gpa": 83.977, "shear_modulus_gpa": 36.98, "failures": [], "structure_from_the_learned_potential": {"cubic_cell_side_angstrom": 10.958, "positions_angstrom": {"Hf": [[2.923, 2.656, 9.85], [9.232, 10.605, 2.166], [5.656, 1.531, 7.62], [6.037, 0.231, 10.413], [9.021, 5.324, 5.548], [7.805, 7.129, 2.493], [7.436, 8.121, 10.449], [8.856, 2.71, 8.663], [10.405, 10.342, 5.451], [2.641, 9.123, 9.785], [0.062, 7.494, 3.906]], "O": [[10.773, 10.102, 0.884], [3.421, 8.787, 7.652], [8.384, 3.651, 10.569], [7.357, 1.681, 6.425], [2.83, 1.26, 6.391], [2.146, 0.009, 10.702], [0.044, 7.298, 1.962], [9.021, 6.688, 4.036], [10.415, 3.91, 9.317], [8.853, 6.528, 7.116], [7.797, 4.225, 7.748], [8.73, 5.456, 1.335], [9.145, 9.872, 6.943], [6.596, 7.889, 6.993], [9.043, 0.544, 4.288], [2.116, 7.154, 4.152], [3.189, 7.052, 9.561], [1.63, 4.478, 3.393], [8.064, 6.217, 9.701], [3.878, 5.159, 4.731], [6.307, 3.56, 1.547], [4.528, 9.925, 9.64], [3.352, 6.16, 2.054], [6.991, 5.501, 5.6], [5.854, 7.304, 9.209], [8.761, 8.326, 1.162], [10.355, 1.285, 1.873], [0.636, 4.693, 0.895], [0.054, 5.757, 5.175], [2.258, 6.349, 6.644], [9.641, 0.805, 9.275], [0.714, 0.975, 4.995], [8.852, 3.487, 4.658], [2.778, 9.793, 4.959], [6.718, 0.96, 3.313], [3.16, 4.154, 8.473], [4.27, 1.265, 3.986], [4.26, 7.735, 5.302], [1.447, 2.035, 8.741], [7.042, 1.544, 9.116], [1.81, 8.324, 0.446], [7.408, 9.206, 3.104], [5.203, 5.557, 7.417], [3.409, 4.493, 10.864], [5.818, 4.712, 9.864], [4.563, 1.595, 9.427], [9.278, 8.827, 9.796], [0.694, 9.142, 9.219], [4.553, 9.066, 2.859], [5.136, 0.86, 1.317], [3.731, 3.306, 2.351], [7.629, 0.087, 1.002], [10.239, 9.359, 3.635], [10.104, 2.403, 7.05], [6.595, 6.633, 0.863], [1.532, 3.535, 6.097], [5.451, 10.641, 7.005], [1.898, 2.504, 0.69], [6.934, 9.729, 9.169], [0.606, 8.576, 5.714], [2.037, 0.432, 2.7], [0.466, 10.885, 7.263], [4.916, 3.033, 6.606], [10.668, 6.612, 10.193], [6.019, 9.268, 0.653], [5.943, 6.719, 3.346], [6.146, 3.25, 4.265]], "Ta": [[6.038, 10.179, 2.3], [4.148, 5.533, 9.222], [5.498, 9.015, 7.978], [7.037, 4.788, 0.345], [5.367, 4.565, 5.692], [1.859, 5.075, 5.198], [10.045, 10.12, 8.58], [5.256, 2.337, 2.697], [1.13, 0.79, 1.161], [7.198, 6.123, 7.931], [2.539, 8.133, 6.071], [10.08, 4.97, 10.801], [2.42, 4.558, 1.643], [2.63, 0.596, 4.638], [10.913, 8.223, 0.281], [0.952, 1.834, 6.975], [7.819, 1.95, 4.685], [4.196, 7.282, 3.445]]}}, "structure_relaxed_by_dft": {"cubic_cell_side_angstrom": 10.812, "positions_angstrom": {"Hf": [[2.824, 2.414, 9.811], [8.968, 10.487, 2.163], [5.471, 1.527, 7.4], [6.04, 0.309, 10.235], [8.935, 5.184, 5.734], [7.653, 7.045, 2.579], [7.324, 8.137, 10.403], [8.741, 2.658, 8.518], [10.309, 10.177, 5.358], [2.655, 9.04, 9.706], [10.798, 7.329, 3.882]], "O": [[10.578, 10.012, 0.884], [3.362, 8.684, 7.595], [8.257, 3.598, 10.411], [7.209, 1.736, 6.273], [3.006, 1.194, 6.278], [2.173, 0.21, 10.493], [0.037, 7.124, 1.936], [8.876, 6.561, 4.086], [10.284, 3.923, 9.114], [8.75, 6.581, 7.171], [7.84, 4.233, 7.522], [8.569, 5.395, 1.371], [9.014, 9.749, 6.836], [6.487, 7.766, 6.839], [8.963, 0.517, 4.287], [2.048, 6.988, 4.14], [3.131, 6.926, 9.496], [1.43, 4.423, 3.34], [8.024, 6.136, 9.694], [3.781, 5.117, 4.564], [6.052, 3.592, 1.422], [4.508, 9.833, 9.478], [3.265, 5.985, 2.003], [6.939, 5.517, 5.595], [5.876, 7.31, 9.122], [8.63, 8.28, 1.267], [10.179, 1.314, 1.95], [0.61, 4.677, 0.807], [0.039, 5.649, 5.274], [2.266, 6.172, 6.658], [9.552, 0.822, 9.153], [0.839, 0.913, 4.904], [8.788, 3.527, 4.527], [2.68, 9.579, 4.887], [6.884, 1.113, 3.016], [2.995, 3.967, 8.409], [4.543, 0.68, 3.69], [4.183, 7.593, 5.273], [1.371, 1.957, 8.608], [6.94, 1.601, 8.862], [1.842, 8.355, 0.565], [7.19, 9.191, 3.101], [5.034, 5.545, 7.309], [3.468, 4.257, 10.792], [5.816, 4.745, 9.557], [4.515, 1.574, 9.231], [9.185, 8.725, 9.742], [0.73, 9.044, 9.126], [4.378, 8.838, 2.787], [5.08, 0.935, 1.193], [3.539, 3.076, 2.603], [7.616, 0.11, 0.762], [10.099, 9.196, 3.565], [10.004, 2.38, 6.866], [6.451, 6.623, 0.901], [1.656, 3.399, 5.981], [5.402, 10.477, 6.77], [1.779, 2.491, 0.797], [6.904, 9.659, 8.996], [0.55, 8.368, 5.693], [2.051, 0.338, 2.66], [0.515, 10.681, 7.156], [4.821, 3.111, 6.46], [10.638, 6.598, 9.99], [5.859, 9.238, 0.684], [5.835, 6.47, 3.389], [6.045, 3.229, 4.184]], "Ta": [[5.736, 10.122, 2.354], [3.982, 5.342, 9.111], [5.434, 8.936, 7.839], [6.937, 4.83, 0.292], [5.298, 4.637, 5.574], [1.825, 4.992, 5.137], [9.92, 9.973, 8.465], [5.235, 2.355, 2.606], [1.035, 0.749, 1.208], [7.059, 6.124, 7.866], [2.472, 7.955, 6.065], [9.893, 4.992, 10.567], [2.294, 4.368, 1.648], [2.774, 0.502, 4.529], [10.796, 8.13, 0.32], [0.984, 1.768, 6.826], [7.788, 1.988, 4.564], [4.069, 7.067, 3.404]]}}, "run_times": ["melt and quench on the learned potential PET-MAD-S 1.6 (with VASP's single points, to correct its pressure), 5 runs (96 to 103 atoms): 3,017 to 7,471 s each on 4 vCPUs (AMD EPYC, Intel Xeon).", "r²SCAN+rVV10 relaxation in VASP, 6 runs (96 to 103 atoms): 338 to 2,321 s each on 16 vCPUs (AMD EPYC, Intel Xeon).", "r²SCAN response to a field in VASP, 4 runs (96 to 103 atoms): 864 to 2,999 s each on 16 vCPUs (AMD EPYC, Intel Xeon).", "r²SCAN+rVV10 force constants in VASP, 4 runs (96 to 103 atoms): 497 to 712 s each on 16 vCPUs (AMD EPYC, Intel Xeon).", "r²SCAN+rVV10 elastic constants in VASP, 6 runs (96 to 103 atoms): 759 to 1,683 s each on 16 vCPUs (AMD EPYC, Intel Xeon).", "HSE06 levels in VASP, 4 runs (96 to 103 atoms): 157 to 416 s each on 16 vCPUs (AMD EPYC, Intel Xeon).", "r²SCAN optical spectrum in VASP, 4 runs (96 to 103 atoms): 509 to 1,037 s each on 16 vCPUs (AMD EPYC, Intel Xeon).", "melt and quench on the learned potential PET-MAD-S 1.6 (103 atoms): 3,947 s on 4 vCPUs (Intel Xeon)."]}